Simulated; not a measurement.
{"formula": "C9H13Cl2CuN3", "space_group": "P-1", "property": "relaxed structure and formation energy", "method": {"name": "r²SCAN+rVV10", "program": "dft", "known_error": "On molecular and organic crystals with hydrogen in our tests, none with a Hubbard U, it put 14 formation energies 0.1 eV per atom below their measured enthalpies, and made volumes 5% too small, on average. Its competing phases and elements may have used any of our builds. Put on one zero, their energies agreed within 0.13 meV per atom in nine of ten, but about one magnetic run in fifty ended in another state."}, "notes": ["The hull is built from a list of measured and predicted phases of these elements, in the same method. Most of those were relaxed by a learned potential and then loosely by DFT, which in a few left the potential's cell as it was.", "In our tests the cohesive energies of 22 transition metals missed by 0.4 eV per atom on average, and a compound carries its elements' errors in proportion.", "The formation energy leaves out zero-point energy, which matters with so much hydrogen, and in our tests those of compounds rich in N–H bonds lay 0.06 to 0.19 eV per atom below their measured enthalpies.", "The cohesive energy is relative to free atoms, and not to free molecules.", "An organic compound can lie far above the hull and still keep, since its bonds change only over high barriers.", "The groups are judged by their atoms' distances, and leave out bonds to metals.", "A label such as N1 counts that element's sites, in the structure's order.", "The formation energy is relative to N₂ molecules, H₂ molecules, fcc Cu, graphite and Cl₂ molecules.", "Our list of phases has no other structure of this formula, so none was compared.", "r²SCAN binds monovalent Cu in halides too weakly against divalent Cu and the metal, by 0.3 to 0.5 eV for each Cu atom in our tests against measurement. So it makes the real CuCl, CuBr and CuI unstable, and halides with less Cu too stable.", "Without a U, the gap in r²SCAN+rVV10 of a compound with moments on an open d shell can be several times too narrow.", "r²SCAN+rVV10 can choose the wrong magnetic order, or give one to a crystal that really has none."], "structure": {"cell": {"a": 7.243, "b": 8.565, "c": 9.321, "alpha": 80.96, "beta": 77.2, "gamma": 84.5}, "sites": [["N", "2i", 0.1068, 0.3154, 0.0387], ["N", "2i", 0.1286, 0.7159, 0.532], ["N", "2i", 0.1926, 0.7842, 0.7813], ["H", "2i", 0.0702, 0.8333, 0.2132], ["H", "2i", 0.0855, 0.8216, 0.4769], ["H", "2i", 0.1177, 0.6284, 0.472], ["H", "2i", 0.2293, 0.2667, 0.6229], ["H", "2i", 0.2748, 0.9894, 1.0104], ["H", "2i", 0.304, 0.9535, 0.6077], ["H", "2i", 0.3565, 0.4223, 0.0061], ["H", "2i", 0.3737, 0.8021, 0.0616], ["H", "2i", 0.3883, 0.6055, 0.5691], ["H", "2i", 0.4102, 0.7737, 0.4289], ["H", "2i", 0.4488, 0.397, 0.7372], ["H", "2i", 0.4592, 0.9035, 0.8796], ["H", "2i", 0.4806, 0.8227, 0.6763], ["Cu", "2i", 0.0303, 0.2982, 0.2616], ["C", "2i", 0.0135, 0.7537, 0.0208], ["C", "2i", 0.027, 0.2259, 0.8304], ["C", "2i", 0.195, 0.2798, 0.7401], ["C", "2i", 0.1869, 0.8067, 0.915], ["C", "2i", 0.2666, 0.3676, 0.9519], ["C", "2i", 0.3161, 0.3523, 0.8016], ["C", "2i", 0.3336, 0.8795, 0.9669], ["C", "2i", 0.3296, 0.7248, 0.5375], ["C", "2i", 0.3391, 0.8303, 0.6518], ["Cl", "2i", 0.2097, 0.0417, 0.3111], ["Cl", "2i", 0.2467, 0.4581, 0.2961]], "relaxed_in": "r²SCAN+rVV10", "before_relaxation": {"source": "a measured one from the Crystallography Open Database", "space_group": "P-1", "cell": {"a": 7.27, "b": 8.801, "c": 9.577, "alpha": 82.94, "beta": 76.29, "gamma": 85.75}, "sites": [["N", "2i", 0.1029, 0.3157, 0.0531], ["N", "2i", 0.1356, 0.7249, 0.5254], ["N", "2i", 0.191, 0.7944, 0.7718], ["H", "2i", 0.0658, 0.8034, 0.193], ["H", "2i", 0.0978, 0.8067, 0.4712], ["H", "2i", 0.1257, 0.6403, 0.4841], ["H", "2i", 0.2108, 0.3023, 0.6601], ["H", "2i", 0.2775, 0.9717, 0.9968], ["H", "2i", 0.3133, 0.9496, 0.6089], ["H", "2i", 0.3408, 0.4203, 0.0105], ["H", "2i", 0.3829, 0.8117, 0.0191], ["H", "2i", 0.3905, 0.6389, 0.5564], ["H", "2i", 0.4069, 0.7808, 0.4378], ["H", "2i", 0.4125, 0.4155, 0.7646], ["H", "2i", 0.4342, 0.9128, 0.8698], ["H", "2i", 0.4619, 0.8355, 0.6679], ["Cu", "2i", 0.0305, 0.2881, 0.2747], ["C", "2i", 0.0156, 0.7481, 0.0071], ["C", "2i", 0.018, 0.2429, 0.8465], ["C", "2i", 0.1828, 0.3058, 0.7596], ["C", "2i", 0.1877, 0.8091, 0.9013], ["C", "2i", 0.2586, 0.3752, 0.9685], ["C", "2i", 0.3026, 0.3725, 0.8213], ["C", "2i", 0.3333, 0.8828, 0.9511], ["C", "2i", 0.3344, 0.739, 0.5315], ["C", "2i", 0.3387, 0.8439, 0.6443], ["Cl", "2i", 0.2011, 0.0353, 0.3017], ["Cl", "2i", 0.2438, 0.4433, 0.3144]]}}, "values": {"formation_energy_eV_per_atom": -0.191, "energy_above_hull_meV_per_atom": 187, "cohesive_energy_eV_per_atom": 4.51, "band_gap_eV": 1.66, "gap_is_direct": false, "least_direct_gap_eV": 1.69, "density_g_per_cm3": 1.78, "volume_Å3_per_atom": 9.92, "magnetic_order": "antiferromagnetic", "kind_of_order_is_decided_in_this_method": true, "net_moment_μB_per_formula_unit": 0.0, "covalent_groups_of_non_metals_per_formula_unit": {"C9H13N3": 1}, "dimensions_of_bonding": 0, "is_polar": false, "nearest_neighbours_Å": {"N–H": 1.02, "H–C": 1.08, "N–C": 1.28, "N–Cu": 1.96, "Cu–Cl": 2.28, "H–Cl": 2.34}, "neighbours": {"N1": "2 C at 1.33 and 1.35 Å (119° apart) and 1 Cu at 2.01 Å", "N2": "2 H at 1.02 and 1.03 Å (108° apart), 1 C at 1.48 Å and 1 Cu at 2.00 Å (C–N–Cu 109°)", "N3": "2 C at 1.28 and 1.45 Å (127° apart) and 1 Cu at 1.96 Å", "H1, H4, H5, H6, H7, H8, H9, H10, H11, H12 and H13": "1 C at 1.08 to 1.10 Å", "H2 and H3": "1 N at 1.02 to 1.03 Å, facing 1 Cl at 2.34 to 2.36 Å (N–H···Cl 141 to 152°)", "Cu": "3 N (1 at 1.96, 1 at 2.00 and 1 at 2.01 Å) and 2 Cl at 2.28 and 2.48 Å [CuN₃Cl₂ square pyramid]", "C1 and C4": "1 N at 1.28 to 1.35 Å and 2 C at 1.39 to 1.48 Å", "C2, C3 and C6": "1 H at 1.08 to 1.09 Å and 2 C at 1.39 Å (C–C–C 119°)", "C5": "1 H at 1.08 Å, 1 N at 1.33 Å and 1 C at 1.39 Å (N–C–C 122°)", "C7": "3 H at 1.09 Å and 1 C at 1.48 Å", "C8 and C9": "2 H at 1.09 to 1.10 Å (109° apart), 1 N at 1.45 to 1.48 Å and 1 C at 1.52 Å (N–C–C 107 to 109°)", "Cl1": "1 H at 2.36 Å (bonded to another atom) and 1 Cu at 2.48 Å", "Cl2": "1 Cu at 2.28 Å"}, "lowest_mixture_of_other_formulas": [{"formula": "NH4Cl", "space_group": "P-43m", "share_of_atoms": 0.429, "formation_energy_eV_per_atom": -0.706, "structure_is_from": "the Materials Project"}, {"formula": "C", "share_of_atoms": 0.304}, {"formula": "NH3", "space_group": "P2_13", "share_of_atoms": 0.143, "formation_energy_eV_per_atom": -0.365, "structure_is_from": "the Materials Project"}, {"formula": "CH4", "space_group": "I-43m", "share_of_atoms": 0.089, "formation_energy_eV_per_atom": -0.258, "structure_is_from": "the Materials Project"}, {"formula": "Cu", "share_of_atoms": 0.036}], "energy_above_that_mixture_meV_per_atom": 187}, "measured": ["Measured at 298 K: a = 7.270 Å, b = 8.801 Å, c = 9.577 Å, α = 82.94°, β = 76.29° and γ = 85.75° (Wang et al., Acta Crystallographica E, 2009; COD 2221494). The relaxed volume is 5.8% smaller. In the measured cell, the relaxed fractional coordinates put the farthest atom 0.49 Å from its measured place."], "notes_on_the_results": {"notes": ["DFT reaches this structure both by itself and after a learned potential has taken the relaxation's first steps. No distortion of lower symmetry was looked for, except any that an order of spins or orbitals brings, so the crystal may be unstable against one.", "Its volume ends 6% smaller than in the measured structure from which it began. The calculation leaves out thermal and zero-point expansion.", "The strongest bonds, judged by their lengths, form separate CuC₉N₃H₁₃Cl₂ groups, and the shortest contact between those is H–H at 2.26 Å. Between atoms other than H it is N–Cl at 3.22 Å.", "The band gap is indirect, from the zone-boundary point k = (0, 0.5, 0) to the zone-boundary point k = (0.5, 0, 0). The least direct gap lies at the zone-boundary point k = (0, 0.5, 0). Here k is in the reciprocal axes of the conventional cell."]}, "run_times": {"relaxation_and_ground_state": ["The learned potential PET-MAD, first guess at the structure, which DFT may not use (56 atoms): 38 s on 4 vCPUs (AMD EPYC).", "r²SCAN+rVV10 single point, 25 runs: from 7 s (56 atoms, 12 k-points, spin-polarised, light settings) to 22 s (112 atoms, 9 k-points, spin-polarised, light settings) on 16 vCPUs (AMD EPYC), summing to 5.8 min.", "r²SCAN+rVV10 relaxation, 6 runs (56 atoms, spin-polarised): from 20 s (24 k-points, 2 steps) to 1.8 min (24 k-points, 15 steps) on 16 vCPUs (AMD EPYC), summing to 5.9 min.", "r²SCAN+rVV10 single point with band energies, 2 runs (56 atoms, 75 k-points, spin-polarised): 1.7 min (bands at 37 k-points) and 2.2 min (bands at 86 k-points) on 16 vCPUs (AMD EPYC).", "Together these used 4.2 vCPU-hours."]}}